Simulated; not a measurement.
{"material": "amorphous SiO₂/largely crystalline HfO₂ with an oxide layer of 75% Ce and 25% Eu", "family": "dipole layers between amorphous silica and largely crystalline hafnia", "design": {"dopant": "Eu", "codopant": "Ce", "share": 75}, "added_cations_1e14_per_cm2": {"Ce": 5.44, "Eu": 1.81}, "method": "Learned potentials made this structure. NEP89 quenched the two films, and PET-MAD relaxed them, and then, with every mass set to 25 u, melted the middle of the stack at 5000 K, held it at 3200 K for 4.5 ps, cooled it to 1400 K in 9 ps and then to 100 K, and relaxed it. r²SCAN in VASP at 420 eV (PAW, Γ point, dipole correction) then relaxed it for up to 12 steps, towards 0.12 eV/Å. Atoms tagged 0 stayed where the potentials put them, and those tagged 2 moved as one body. A threshold shift is the vacuum step of a blank, which is the same stack with a layer of HfO₂, less this stack's. The learned potential is poor for open 4f shells, so it melted Y in place of Eu, and only the DFT relaxation tells the two apart. There Eu is trivalent, with its 4f electrons held in the core, so their levels are left out of the gap. Our DFT code has no PAW file of Eu, Gd or Yb with 4f in the core, so VASP calculated these cells. The undoped ones are our DFT code's.", "check_against_measurements": "This method missed its check: for six elements, differences between mean shifts were 0.32 V off, where 0.25 was allowed and predicting no change gives 0.44. That supports a large change's direction, and not its size. The other quantities are unchecked. No measured shift was compared for Ce. No measured shift was compared for Eu.", "limits": "There is no silicon channel, gate metal or fixed charge, and the layer was put at the interface by hand. The potentials have no explicit long-range electrostatics. PET-MAD's energies favour large dipoles more than r²SCAN's do, so it probably exaggerates differences between layers. The slab's free faces can set its gap. The melt's height is fixed by an assumed volume for each oxide, which the added thickness mostly repeats.", "note": "This is one small glass. Its step scatters from glass to glass by 0.6 to 1.2 V, depending on the layer, so only the mean of many is a prediction. A state's shares are of its weight inside VASP's PAW spheres, and another division would give other shares.", "zero_of_the_shifts": "The blank only adds HfO₂ to HfO₂, which should shift nothing, yet its vacuum step lies 0.26 ± 0.05 V from that of the stack with no layer, for an unknown cause. So the zero of these shifts is unsure by about that much, and those from the blank were mostly more negative than the measured ones.", "threshold_shift_of_all_cells_V": {"mean": -0.483, "standard_error": 0.062, "cells": 123, "mean_from_the_stack_with_no_layer": -0.203}, "r2SCAN": {"vacuum_step_hafnia_less_silica_eV": -1.914, "slab_gap_eV": 1.832, "highest_filled_state_shares": {"Si": 0.0, "O": 0.95, "Hf": 0.05, "Eu": 0.0, "Ce": 0.0}, "lowest_empty_state_shares": {"Si": 0.0, "O": 0.01, "Hf": 0.0, "Eu": 0.0, "Ce": 0.99}, "threshold_shift_V": 0.441, "largest_force_left_eV_per_angstrom": 0.857, "dopants": {"Ce": {"effective_coordination_number": 4.79, "oxygen_bond_angstrom": 2.217, "share_of_its_oxygens_on_Si": 0.42, "share_of_its_oxygens_on_Hf": 0.5}, "Eu": {"effective_coordination_number": 5.19, "oxygen_bond_angstrom": 2.298, "share_of_its_oxygens_on_Si": 0.09, "share_of_its_oxygens_on_Hf": 0.73}}, "Si_O_Si_bridges": 42, "oxygens_on_one_Si": 12, "O_O_bonds": 0}, "structure_from_the_learned_potentials": {"cell_angstrom": [10.5, 10.5, 30.0], "elements": "Si Si O O O O O Si O O Si O O O Si O O O Si O O Si Si O O O O Si O O O O Si O Si O Si O Si O O O O O Si O Si Si Si O O Si Si O O O O O O Si O O O O O Si O Si Si O Si O O O O Hf O Hf Hf Hf O O O O O O Hf Hf Hf O O O Hf Hf Hf O O O O O Hf O O O O Hf Hf O O Hf O Hf O O O Hf Hf O O O Hf Hf O O Hf O Hf Hf O Hf O Hf O O O O O O O O O O O O O O O O O O Eu Ce Ce O O Ce O Ce O Eu O O Ce Ce O O O", "tags": "00011101010000001100100100011011000111101101111110000000010110110001011022212212211211211212211211212222111122221212121212111122212211111111222211111111111111111111111", "positions_angstrom": [[7.484, 8.54, 6.418], [7.099, 0.85, 6.406], [1.597, 6.34, 6.076], [6.133, 1.541, 12.236], [5.872, 7.323, 13.73], [8.322, 8.837, 11.55], [4.735, 9.194, 9.084], [1.822, 8.859, 11.826], [6.748, 2.186, 5.54], [10.462, 3.154, 11.526], [2.865, 2.581, 6.543], [6.34, 3.605, 7.651], [8.898, 7.745, 6.465], [1.711, 3.65, 6.106], [1.023, 4.974, 6.717], [5.766, 0.5, 7.306], [2.251, 4.968, 12.909], [4.629, 5.656, 15.547], [5.43, 6.338, 6.182], [4.28, 2.982, 5.903], [7.517, 2.698, 10.398], [6.027, 9.98, 8.557], [9.657, 0.68, 8.237], [9.987, 0.667, 11.351], [5.428, 6.012, 7.797], [2.886, 7.628, 8.033], [1.308, 4.886, 8.319], [3.04, 3.683, 12.333], [1.047, 6.0, 10.735], [9.919, 5.189, 6.525], [6.65, 0.305, 9.825], [10.341, 5.98, 13.135], [6.574, 5.019, 8.433], [10.076, 2.051, 9.031], [5.82, 3.424, 6.11], [1.847, 1.586, 10.258], [5.493, 2.406, 13.46], [4.582, 3.615, 12.852], [1.253, 6.123, 12.35], [6.456, 7.503, 5.752], [4.703, 1.937, 10.07], [9.399, 4.765, 9.792], [7.07, 8.876, 7.966], [2.032, 7.493, 12.673], [5.318, 7.092, 15.236], [6.652, 4.978, 10.016], [8.031, 4.257, 10.581], [6.235, 1.664, 10.614], [9.541, 9.663, 10.858], [3.097, 2.569, 8.142], [2.08, 8.963, 5.946], [1.762, 10.338, 6.777], [2.645, 7.499, 6.428], [8.332, 1.097, 7.426], [2.472, 10.2, 8.22], [7.482, 9.965, 5.606], [10.321, 6.966, 8.476], [2.736, 8.824, 10.493], [4.007, 6.961, 5.738], [0.27, 5.621, 9.396], [1.878, 2.807, 15.854], [2.395, 1.121, 6.022], [9.414, 9.923, 9.244], [3.047, 3.762, 10.702], [0.201, 0.15, 7.106], [9.241, 6.435, 7.355], [7.943, 5.784, 8.046], [0.247, 1.891, 10.564], [3.154, 8.936, 8.954], [0.318, 8.752, 11.245], [3.167, 2.435, 9.756], [5.884, 4.93, 5.454], [5.687, 4.102, 22.53], [5.69, 7.603, 22.523], [8.215, 0.609, 22.724], [0.755, 7.754, 20.255], [8.212, 7.607, 22.721], [4.431, 0.602, 24.107], [5.902, 0.755, 20.233], [9.68, 4.105, 24.119], [2.961, 7.6, 22.714], [9.985, 9.632, 20.26], [6.638, 3.001, 14.451], [0.44, 0.616, 22.526], [9.291, 4.306, 19.779], [1.381, 5.854, 20.754], [4.432, 4.101, 24.112], [8.296, 2.565, 18.826], [0.962, 1.962, 17.44], [5.721, 2.355, 24.487], [9.345, 7.291, 19.673], [0.436, 4.103, 22.536], [9.681, 7.606, 24.108], [8.069, 5.805, 19.229], [0.758, 3.978, 20.19], [3.281, 2.348, 24.542], [6.755, 4.157, 18.82], [6.623, 10.405, 15.72], [0.472, 9.357, 24.47], [6.996, 2.428, 20.857], [1.849, 9.353, 23.003], [0.439, 7.602, 22.525], [2.965, 0.606, 22.716], [3.282, 9.351, 24.528], [10.197, 1.989, 19.553], [0.882, 0.613, 20.446], [5.456, 3.984, 20.394], [2.098, 10.042, 12.882], [8.531, 5.861, 24.54], [9.684, 0.607, 24.11], [5.692, 0.613, 22.528], [1.845, 2.353, 23.016], [1.863, 9.337, 20.935], [5.72, 9.354, 24.474], [1.452, 7.99, 18.425], [7.097, 5.855, 23.012], [5.232, 1.342, 16.41], [8.212, 4.106, 22.733], [6.76, 7.604, 18.892], [3.282, 5.856, 24.538], [5.366, 7.373, 20.424], [7.099, 9.357, 23.011], [1.77, 2.408, 20.971], [8.36, 5.232, 14.761], [6.424, 8.912, 17.0], [4.606, 2.238, 19.961], [4.43, 7.6, 24.102], [1.844, 5.85, 23.015], [8.534, 9.356, 24.539], [8.284, 9.145, 19.454], [0.471, 5.858, 24.486], [7.097, 2.357, 23.018], [8.928, 8.092, 14.484], [7.111, 2.176, 17.096], [4.119, 8.603, 19.608], [4.419, 5.658, 20.073], [6.883, 5.817, 20.92], [2.266, 2.415, 12.981], [4.74, 3.298, 16.733], [1.613, 3.8, 18.387], [8.533, 2.355, 24.546], [5.72, 5.854, 24.479], [0.473, 2.352, 24.489], [2.961, 4.102, 22.73], [8.079, 4.795, 12.095], [4.568, 1.463, 14.426], [1.854, 0.591, 18.702], [8.494, 5.452, 17.336], [8.401, 9.252, 17.447], [9.527, 1.914, 14.243], [8.749, 0.748, 15.905], [9.728, 6.646, 15.895], [7.956, 7.168, 12.955], [1.023, 5.846, 16.025], [6.736, 9.324, 20.856], [3.041, 9.339, 17.912], [9.538, 2.405, 17.195], [2.142, 0.95, 14.474], [6.722, 7.073, 16.14], [2.816, 4.605, 16.536], [5.41, 10.43, 18.174], [7.733, 0.658, 19.29], [9.571, 3.725, 13.446], [6.65, 4.39, 16.198], [3.381, 0.452, 16.465], [0.552, 0.438, 16.119], [4.564, 8.281, 16.13]]}, "structure_after_r2SCAN": {"cell_angstrom": [10.5, 10.5, 30.0], "elements": "Si Si O O O O O Si O O Si O O O Si O O O Si O O Si Si O O O O Si O O O O Si O Si O Si O Si O O O O O Si O Si Si Si O O Si Si O O O O O O Si O O O O O Si O Si Si O Si O O O O Hf O Hf Hf Hf O O O O O O Hf Hf Hf O O O Hf Hf Hf O O O O O Hf O O O O Hf Hf O O Hf O Hf O O O Hf Hf O O O Hf Hf O O Hf O Hf Hf O Hf O Hf O O O O O O O O O O O O O O O O O O Eu Ce Ce O O Ce O Ce O Eu O O Ce Ce O O O", "tags": "00011101010000001100100100011011000111101101111110000000010110110001011022212212211211211212211211212222111122221212121212111122212211111111222211111111111111111111111", "positions_angstrom": [[7.484, 8.54, 6.418], [7.099, 0.85, 6.406], [1.597, 6.34, 6.076], [6.316, 1.38, 12.165], [6.157, 7.247, 13.792], [8.302, 9.037, 11.586], [4.735, 9.194, 9.084], [1.823, 8.837, 11.854], [6.748, 2.186, 5.54], [10.686, 3.216, 11.415], [2.865, 2.581, 6.543], [6.34, 3.605, 7.651], [8.898, 7.745, 6.465], [1.711, 3.65, 6.106], [1.023, 4.974, 6.717], [5.766, 0.5, 7.306], [2.807, 5.069, 12.764], [5.367, 5.457, 15.727], [5.43, 6.338, 6.182], [4.28, 2.982, 5.903], [7.582, 2.751, 10.436], [6.027, 9.98, 8.557], [9.657, 0.68, 8.237], [10.056, 0.759, 11.357], [5.428, 6.012, 7.797], [2.886, 7.628, 8.033], [1.308, 4.886, 8.319], [3.474, 3.683, 12.295], [1.085, 5.969, 10.772], [9.919, 5.189, 6.525], [6.773, 0.286, 9.765], [10.752, 5.573, 13.325], [6.574, 5.019, 8.433], [10.076, 2.051, 9.031], [5.82, 3.424, 6.11], [1.955, 1.567, 10.24], [5.899, 2.313, 13.434], [5.03, 3.562, 12.814], [1.513, 5.973, 12.359], [6.456, 7.503, 5.752], [4.812, 1.827, 10.01], [9.42, 4.803, 9.794], [7.07, 8.876, 7.966], [2.031, 7.468, 12.697], [5.954, 6.921, 15.379], [6.659, 5.008, 10.024], [8.054, 4.334, 10.58], [6.35, 1.625, 10.564], [9.579, 9.76, 10.889], [3.097, 2.569, 8.142], [2.08, 8.963, 5.946], [1.762, 10.338, 6.777], [2.645, 7.499, 6.428], [8.332, 1.097, 7.426], [2.472, 10.2, 8.22], [7.482, 9.965, 5.606], [10.321, 6.966, 8.476], [2.666, 8.794, 10.474], [4.007, 6.961, 5.738], [0.307, 5.632, 9.407], [2.594, 2.644, 15.962], [2.395, 1.121, 6.022], [9.476, 9.939, 9.276], [3.328, 3.716, 10.666], [0.201, 0.15, 7.106], [9.241, 6.435, 7.355], [7.943, 5.784, 8.046], [0.37, 1.915, 10.495], [3.154, 8.936, 8.954], [0.268, 8.77, 11.369], [3.289, 2.389, 9.729], [5.884, 4.93, 5.454], [6.722, 3.885, 22.549], [6.725, 7.386, 22.543], [9.25, 0.392, 22.744], [1.713, 7.529, 20.307], [9.247, 7.39, 22.74], [5.466, 0.385, 24.127], [6.687, 0.341, 20.257], [10.716, 3.888, 24.138], [3.996, 7.382, 22.734], [10.97, 9.395, 20.197], [7.204, 2.783, 14.297], [1.475, 0.398, 22.545], [10.192, 4.134, 19.768], [2.313, 5.621, 20.807], [5.467, 3.884, 24.132], [9.102, 2.334, 18.986], [1.739, 1.778, 17.538], [6.756, 2.138, 24.506], [10.357, 7.09, 19.534], [1.472, 3.886, 22.556], [10.716, 7.389, 24.127], [9.028, 5.636, 19.215], [1.606, 3.755, 20.321], [4.316, 2.131, 24.561], [7.677, 3.973, 18.858], [7.338, 10.222, 15.623], [1.508, 9.14, 24.49], [7.979, 2.246, 20.892], [2.884, 9.136, 23.022], [1.474, 7.384, 22.545], [4.0, 0.389, 22.736], [4.317, 9.134, 24.548], [11.002, 1.775, 19.753], [1.783, 0.413, 20.504], [6.439, 3.779, 20.451], [2.188, 10.03, 12.865], [9.566, 5.644, 24.56], [10.719, 0.39, 24.13], [6.727, 0.396, 22.547], [2.88, 2.136, 23.035], [2.822, 9.138, 20.955], [6.756, 9.137, 24.494], [2.77, 7.667, 18.639], [8.132, 5.638, 23.032], [5.942, 1.119, 16.36], [9.248, 3.889, 22.752], [7.678, 7.486, 18.843], [4.318, 5.638, 24.558], [6.43, 7.296, 20.493], [8.135, 9.14, 23.03], [2.723, 2.19, 20.995], [8.901, 4.709, 14.9], [7.339, 8.741, 16.93], [5.62, 2.003, 20.012], [5.465, 7.383, 24.122], [2.88, 5.633, 23.034], [9.569, 9.139, 24.558], [9.275, 8.951, 19.384], [1.506, 5.64, 24.506], [8.132, 2.14, 23.037], [9.36, 7.898, 14.272], [7.869, 2.014, 17.058], [5.523, 9.124, 20.174], [5.486, 5.574, 20.136], [7.917, 5.7, 20.94], [2.707, 2.445, 12.988], [5.471, 3.058, 16.795], [2.395, 3.577, 18.495], [9.568, 2.138, 24.566], [6.756, 5.637, 24.499], [1.508, 2.135, 24.509], [3.996, 3.885, 22.749], [8.201, 4.891, 12.089], [5.032, 1.397, 14.468], [2.68, 0.404, 18.73], [9.263, 5.411, 17.293], [9.27, 9.127, 17.359], [10.34, 1.808, 14.268], [9.498, 0.648, 15.929], [10.369, 6.278, 15.55], [8.128, 7.301, 12.839], [1.75, 5.762, 16.057], [7.97, 9.03, 20.946], [4.078, 9.27, 18.155], [10.323, 2.214, 17.368], [2.596, 0.927, 14.455], [7.509, 6.94, 15.988], [3.478, 4.5, 16.663], [6.266, 10.25, 18.031], [8.503, 0.394, 19.269], [9.587, 3.411, 13.27], [7.339, 4.135, 16.329], [4.138, 0.209, 16.552], [1.293, 0.304, 16.176], [5.329, 8.057, 16.423]]}, "run_times": ["melt and quench of 2 cells with the learned potential PET-MAD, 64 runs (167 atoms): 2,068 to 5,262 s each on 4 vCPUs (AMD EPYC, Intel Xeon).", "r²SCAN relaxation in VASP, 128 runs (167 atoms): 1,281 to 13,931 s each on 16 vCPUs (AMD EPYC, Intel Xeon).", "HSE06 single point in VASP, 4 runs (167 atoms): 1,666 to 3,541 s each on 16 vCPUs (AMD EPYC, Intel Xeon)."]}